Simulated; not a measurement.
{"formula": "NaAlTe2", "space_group": "I-42d", "property": "band gap", "method": {"name": "HSE06, without phonons or spin–orbit coupling, but for the values that name the coupling", "program": "dft", "known_error": "In our tests on 150 semiconductors to which it gave 1 to 4 eV, HSE06 missed the measured gap by 0.3 eV on average, and was up to about 1 eV too narrow in ionic ones."}, "notes": ["The change that spin–orbit coupling makes to the gap is from HSE06 made self-consistent with it.", "In our tests on 16 gaps under 4 eV, HSE06 with the coupling was 0.2 eV narrower than measured on average, and it can be 1 eV narrower in an ionic crystal."], "caution": "The crystal's structure or ground state is in some doubt; see the notes after the results.", "structure": {"cell": {"a": 7.171, "c": 10.252}, "sites": [["Na", "4a", 0, 0, 0], ["Al", "4b", 0, 0, 0.5], ["Te", "8d", 0.3041, 0.25, 0.125]], "relaxed_in": "r²SCAN+rVV10", "starting_structure": "a calculated one from the Alexandria database"}, "values": {"band_gap_eV": 3.09, "gap_type": "direct", "valence_top_at": "Γ", "conduction_bottom_at": "Γ", "least_direct_gap_eV": 3.09, "band_gap_with_spin_orbit_eV": 2.91, "least_direct_gap_with_spin_orbit_eV": 2.91}, "ground_state": {"method": "r²SCAN+rVV10", "program": "dft", "energy_above_hull_meV_per_atom": 8, "band_gap_eV": 2.83, "band_gap_with_spin_orbit_eV": 2.67, "magnetic_order": "none"}, "notes_on_the_results": {"notes": ["The remaining notes are on the crystal's structure and ground state.", "The crystal lies 8 meV per atom above another structure of this formula, one from the Materials Project in space group I4/mcm."]}, "run_times": {"this_property": ["HSE06 single point with band energies, 2 runs (8 atoms): 14 s (16 k-points, bands at 1 k-point) and 43 s (75 k-points, bands at 6 k-points) on 16 vCPUs (Intel Xeon).", "HSE06+SOC single point with band energies (8 atoms, 16 k-points, bands at 1 k-point): 73 s on 16 vCPUs (Intel Xeon).", "Together these used 35 vCPU-minutes."]}}